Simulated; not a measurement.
{"formula": "Cr19S30", "space_group": "P-1", "property": "band gap", "method": {"name": "HSE06, without phonons or spin–orbit coupling", "program": "dft", "known_error": "In our tests HSE06 left no gap in two magnets that are measured to have one of about 1 eV or more."}, "notes": ["The calculation keeps the crystal's symmetry, so it could miss a gap that needs orbitals or charges to order, or atoms to pair.", "The remaining notes are on the crystal's structure and ground state.", "Without a U, r²SCAN can turn an insulating sulfide or selenide with moments into a metal, as r²SCAN did GaV₄S₈ in our tests, though most such metals had no gap in HSE06 either.", "r²SCAN can give a metal moments that are too large, or that the real one lacks, and can choose the wrong order.", "r²SCAN's large moments on Cr made several metals' volumes over 5% too large in our tests."], "caution": "The crystal's structure or ground state is in some doubt; see the notes after the results.", "structure": {"cell": {"a": 8.88, "b": 10.379, "c": 10.716, "alpha": 80.77, "beta": 72.5, "gamma": 67.23}, "sites": [["Cr", "1a", 0, 0, 0], ["Cr", "2i", 0.0246, 0.3229, 0.9828], ["Cr", "2i", 0.1007, 0.1965, 0.599], ["Cr", "2i", 0.2025, 0.3982, 0.2002], ["Cr", "2i", 0.207, 0.0649, 0.1933], ["Cr", "2i", 0.2256, 0.7293, 0.1881], ["Cr", "2i", 0.2951, 0.6019, 0.8016], ["Cr", "2i", 0.3804, 0.4707, 0.414], ["Cr", "2i", 0.4015, 0.7999, 0.3959], ["Cr", "2i", 0.4215, 0.1304, 0.3817], ["S", "2i", 0.0003, 0.0449, 0.7731], ["S", "2i", 0.0033, 0.3647, 0.7645], ["S", "2i", 0.0073, 0.6999, 0.7829], ["S", "2i", 0.1851, 0.7059, 0.4235], ["S", "2i", 0.1913, 0.3545, 0.4294], ["S", "2i", 0.2022, 0.034, 0.4262], ["S", "2i", 0.2069, 0.4446, 0.9722], ["S", "2i", 0.2051, 0.7664, 0.9676], ["S", "2i", 0.2153, 0.095, 0.9702], ["S", "2i", 0.3849, 0.1036, 0.6236], ["S", "2i", 0.3915, 0.7537, 0.6278], ["S", "2i", 0.3957, 0.4348, 0.6345], ["S", "2i", 0.4062, 0.1716, 0.1653], ["S", "2i", 0.4156, 0.8396, 0.1711], ["S", "2i", 0.4161, 0.494, 0.1792]], "relaxed_in": "r²SCAN", "starting_structure": "a calculated one from the Materials Project"}, "values": {"band_gap_eV": 0.0}, "ground_state": {"method": "r²SCAN", "program": "dft", "energy_above_hull_meV_per_atom": 31, "band_gap_eV": 0.0, "magnetic_order": "ferromagnetic", "kind_of_order_is_decided_in_this_method": false}, "notes_on_the_results": {"notes": ["It isn't counted as a half-metal in HSE06: the minority spin has a gap of 2.31 eV, but the Fermi level lies at or beyond its lower edge.", "The remaining notes are on the crystal's structure and ground state.", "The magnetic order is undecided, since the lowest states are too close to rank with confidence."]}, "run_times": {"this_property": ["HSE06 single point with band energies, 2 runs (49 atoms, 8 k-points, bands at 11 k-points, spin-polarised): 2.6 min each on 32 vCPUs (AMD EPYC).", "PBEsol+U single point, 6 runs (49 atoms, 4 k-points, spin-polarised): 23 to 48 s each on 4 vCPUs (Intel Xeon), summing to 4.0 min.", "PBEsol+U search for the lowest filling of the orbitals (49 atoms, 4 k-points, spin-polarised, light settings): 72 s on 4 vCPUs (Intel Xeon).", "Together these used 3.1 vCPU-hours."]}}